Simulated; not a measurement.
{"formula": "TaN", "space_group": "P-62m", "property": "electron–phonon coupling and superconductivity", "method": {"name": "Harmonic phonons and their coupling to the electrons by linear response in PBEsol, with spin–orbit coupling, and then the isotropic Eliashberg equations, with an assumed μ* of 0.13, the conventional value (arXiv:cond-mat/9604124), which we take at the phonons' root mean square energy", "program": "dft", "known_error": "In our tests on 11 heavy superconductors it gave 0.4 to 3.4 times the measured transition temperatures, and typically 0.8 times."}, "notes": ["The mesh of phonons stands for a supercell 12 Å wide. The electrons' smearing of 0.4 eV, with which the phonons were calculated, can hide a weak charge-density wave.", "A transition temperature of zero means that none was found down to 0.1 K.", "It's in PBEsol since the DFT code's linear response in r²SCAN doesn't take spin–orbit coupling."], "caution": "Some of these results are doubtful; see the notes after them.", "values": {"electron_phonon_coupling_lambda": 0.12, "lambda_by_the_element_that_moves": {"Ta": 0.09, "N": 0.03}, "three_lowest_branches_share_of_lambda_percent": 26, "most_strongly_coupled_share_of_the_zone_that_gives_half_of_lambda_percent": 28, "superconducting_temperature_K": 0.0, "superconducting_temperature_at_other_mu_star_K": {"0.10": 0, "0.16": 0}, "superconducting_temperature_anisotropic_K": 0.0, "sommerfeld_coefficient_with_phonon_enhancement_mJ_per_K2_per_mol_of_formula_units": 0.48, "states_of_both_spins_at_fermi_level_per_eV_per_atom": 0.09, "plasma_energy_eV": 3.2, "root_mean_square_fermi_speed_1e6_m_per_s": 0.7, "coupling_weighted_logarithmic_mean_phonon_energy_meV": 29, "coupling_weighted_root_mean_square_phonon_energy_meV": 43, "lambda_times_mean_square_phonon_energy_meV2": 220, "phonon_energy_below_which_half_of_lambda_lies_meV": 23, "highest_phonon_energy_meV": 88}, "measured": ["Measured: superconducting temperature 1.8 K (ε, hexagonal)."], "structure": {"cell": {"a": 5.2, "c": 2.91}, "sites": [["Ta", "1a", 0, 0, 0], ["Ta", "2d", "1/3", "2/3", 0.5], ["N", "3f", 0.3925, 0, 0]], "relaxed_in": "r²SCAN", "starting_structure": "a measured one from the Crystallography Open Database"}, "ground_state": {"method": "r²SCAN", "program": "dft", "energy_above_hull_meV_per_atom": 0, "magnetic_order": "none"}, "notes_on_the_results": {"notes": ["The values aren't for the structure given, but for the one to which it relaxes again in PBEsol without spin–orbit coupling, where its volume is 1.3% smaller.", "With an eighth of the points on the mesh for the Fermi surface, λ comes out 1% lower. The full mesh's density of states is within 3% of the converged one. The phonons' own mesh wasn't refined. The phonons were calculated directly at only some of the wavevectors that would double the primitive cell, so an instability there could be missed. They are only interpolated at q = (0.5, 0, 0) and q = (0.5, 0, 0.5) in the reciprocal axes of the cell that is given."]}, "run_times": {"this_property": ["PBEsol single point, 2 runs (6 atoms): 2 s (200 k-points) and 5 s (1,700 k-points) on 4 vCPUs (AMD EPYC).", "PBEsol relaxation (6 atoms, 637 k-points, 6 steps): 13 s on 4 vCPUs (AMD EPYC).", "PBEsol+SOC DFPT electron–phonon coupling with its ground state, Boltzmann resistivity and Eliashberg equations (6 atoms, 972 k-points, 36-point q-mesh, 18,432-point fine k- and q-mesh): 41 min on 60 vCPUs (AMD EPYC).", "Together these used 41 vCPU-hours."]}}